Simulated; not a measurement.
{"material": "amorphous B₆₇H₂₇C₆ at 2.210 g/cm³", "family": "covalent amorphous films", "design": {"base": "B", "second": "H", "second_percent": 27, "third": "C", "third_percent": 6, "fourth": null, "fourth_percent": 0, "packing": 102}, "nominal_atomic_percent": {"B": 67.0, "C": 6.0, "H": 27.0}, "method": "One cell of this glass, which learned potentials quenched from the melt and DFT then relaxed. One cell's values scatter about the glass's. Springs hindered gas molecules from forming while it was hot, and where there is Si they also hinder any O from bonding to C or H. The density is an input. So fast a quench leaves far more dangling bonds than a real film has, and the composition may really crystallise or unmix. VASP then calculated the cells in r²SCAN+rVV10 at one k-point, without spin. A cell counts as relaxed if no force is over 0.15 eV/Å. A learned potential proposes how the ions follow a strain or a field, and directions in which it slides are pinned. That can leave one cell's modulus a fifth too high. The moduli are Voigt's averages, an upper bound. Neighbours are counted within 0.4 Å of the sum of their covalent radii but not across four-membered rings, and their means are over the atoms other than hydrogen. The mean bond length averages each kind of bond's median, and leaves out bonds to hydrogen. The formation energy is from the elements' crystals and molecules, whose runs had their own cutoff and k-meshes, with no correction. The electrons' responses are plain r²SCAN's. The spectrum is of independent electrons on a finer mesh, with the empty bands raised by HSE06's shift. The index is at 633 nm, from ε∞ in a finite field, with that spectrum's dispersion. A defect's absorption can pull a cell's index below √ε∞.", "check_against_measurements": {"summary": "Against measurements on deposited films, at their measured densities, this method's mean error, and its root-mean-square error in a change, were: Young's modulus 15% high and 31% (9 cases, and 4 with no value); index 31% high and 76% (10 cases, and 7 with no value); dielectric constant κ 4% low and 23% (13 cases, and 1 with no value). Over amorphous materials of all sorts, they were 1% high and 2% for 50 bond lengths, and 1% high and 13% for 53 coordination numbers. The index did no better than predicting no change. No formation energy or thermal conductivity was compared.", "properties": {"Young's modulus": {"bar": "missed, with an error in a change of 31%, against a bar of 22% and 143% for predicting no change", "least_change_taken_as_resolved": "37%"}, "dielectric constant κ": {"bar": "missed, with an error in a change of 23%, against a bar of 15% and 40% for predicting no change", "least_change_taken_as_resolved": "27%"}, "mean bond length": {"bar": "missed, with an error in a change of 2.7% among films, against a bar of 2% and 22% for predicting no change", "least_change_taken_as_resolved": "4%"}, "mean coordination number": {"bar": "missed, with an error in a change of 13% (15% among films), against a bar of 10% and 69% for predicting no change", "least_change_taken_as_resolved": "17%"}}, "failed": {"refractive index": "an error in a change of 76%, against a bar of 3.5% and 18% for predicting no change"}}, "atoms_in_the_cell": {"B": 83, "C": 8, "H": 33}, "density_g_per_cm3": 2.21, "youngs_modulus_gpa": 286.082, "mean_coordination": 5.945, "mean_bond_length_angstrom": 1.745, "formation_energy_ev_per_atom": 0.192, "pressure_gpa": 13.81, "bulk_modulus_gpa": 181.689, "shear_modulus_gpa": 115.582, "hse06_gap_between_levels_at_gamma_ev": 0.927, "failures": ["It gave no response to a field. Its ε∞ was very uneven or far too large, as a level in the gap can make it, and is left out."], "structure_from_the_learned_potential": {"cubic_cell_side_angstrom": 9.171, "positions_angstrom": {"B": [[2.349, 8.49, 2.177], [5.954, 1.039, 2.593], [2.083, 8.028, 5.185], [5.713, 2.357, 8.903], [2.349, 6.508, 4.312], [6.801, 2.742, 2.535], [0.639, 6.223, 1.201], [0.782, 6.941, 5.002], [5.275, 2.454, 3.38], [0.044, 7.381, 3.471], [0.478, 0.845, 3.672], [0.476, 8.669, 4.748], [2.699, 4.824, 4.811], [6.37, 3.586, 4.028], [3.763, 2.726, 7.539], [1.431, 2.491, 5.613], [6.191, 7.606, 4.949], [8.143, 0.96, 7.638], [2.17, 1.823, 4.219], [8.072, 3.291, 3.73], [3.931, 6.765, 7.11], [6.975, 0.292, 6.616], [6.602, 9.075, 4.016], [6.683, 1.18, 5.296], [8.672, 6.788, 6.23], [7.512, 1.389, 1.712], [7.028, 2.945, 0.879], [2.805, 8.039, 6.647], [4.884, 8.586, 4.565], [8.818, 0.478, 2.25], [8.872, 2.114, 2.657], [7.134, 7.642, 6.356], [5.135, 8.497, 8.974], [2.05, 3.238, 0.365], [0.174, 3.656, 5.379], [7.63, 1.543, 0.027], [3.971, 5.449, 0.386], [3.194, 1.694, 5.808], [8.645, 6.119, 4.427], [4.513, 8.197, 6.245], [2.467, 9.053, 8.14], [4.072, 0.602, 8.451], [3.901, 6.892, 1.41], [5.301, 0.073, 7.417], [8.129, 5.601, 1.121], [0.438, 2.421, 4.22], [1.715, 4.664, 1.378], [0.839, 8.939, 1.372], [9.026, 5.863, 7.567], [8.741, 6.631, 9.068], [0.598, 3.343, 1.206], [3.444, 8.381, 0.244], [3.343, 5.42, 2.035], [1.745, 4.188, 6.102], [8.526, 8.61, 6.653], [3.086, 8.069, 3.741], [3.594, 4.175, 6.252], [8.302, 3.925, 0.426], [2.322, 3.609, 7.833], [1.279, 6.276, 8.614], [0.138, 4.753, 1.982], [6.532, 1.272, 7.925], [1.15, 4.817, 7.627], [2.384, 0.62, 0.878], [7.216, 6.243, 5.366], [4.211, 6.973, 8.817], [2.032, 0.175, 4.032], [5.343, 1.001, 4.27], [1.051, 5.192, 4.749], [7.763, 5.288, 8.632], [2.455, 4.892, 9.0], [7.177, 2.899, 5.357], [8.621, 4.155, 7.743], [2.562, 7.319, 8.18], [9.057, 4.628, 3.672], [7.232, 8.992, 2.372], [3.537, 0.394, 6.8], [2.532, 6.856, 2.624], [5.492, 2.467, 5.153], [8.324, 8.776, 3.649], [1.065, 0.457, 8.957], [0.509, 3.006, 8.673], [5.398, 7.563, 7.614]], "C": [[8.203, 3.392, 6.43], [4.443, 5.373, 6.641], [6.808, 5.924, 1.842], [4.253, 2.806, 6.074], [4.186, 2.054, 8.925], [0.022, 1.515, 8.554], [1.049, 7.411, 2.17], [3.076, 2.119, 0.82]], "H": [[6.157, 6.491, 4.388], [6.953, 6.421, 2.782], [5.027, 5.515, 5.734], [7.748, 1.737, 4.947], [2.451, 4.493, 2.399], [5.126, 0.745, 1.802], [3.257, 4.154, 4.042], [8.521, 2.384, 6.737], [3.353, 5.973, 4.937], [6.115, 2.54, 7.625], [8.213, 7.687, 9.093], [4.367, 7.951, 3.569], [6.025, 4.7, 3.965], [6.003, 8.61, 0.556], [4.836, 7.238, 2.026], [4.173, 4.986, 2.754], [2.681, 2.453, 3.376], [0.788, 2.329, 1.902], [6.235, 6.557, 1.194], [4.343, 2.947, 2.898], [6.769, 5.305, 5.891], [5.978, 3.471, 0.301], [0.079, 0.127, 5.837], [6.56, 7.068, 7.493], [4.884, 4.706, 0.342], [5.189, 5.031, 7.356], [0.122, 8.406, 7.523], [6.217, 5.039, 2.011], [0.521, 8.516, 0.152], [7.016, 8.101, 1.68], [3.485, 2.345, 1.79], [1.132, 1.717, 6.463], [6.616, 5.366, 8.396]]}}, "structure_relaxed_by_dft": {"cubic_cell_side_angstrom": 9.171, "positions_angstrom": {"B": [[2.56, 8.381, 1.902], [5.961, 1.027, 2.575], [2.038, 8.022, 5.163], [5.685, 2.219, 8.956], [2.31, 6.538, 4.277], [6.878, 2.775, 2.589], [0.587, 6.231, 1.197], [0.739, 6.999, 5.02], [5.279, 2.441, 3.387], [0.021, 7.415, 3.457], [0.558, 0.899, 3.676], [0.479, 8.797, 4.834], [2.662, 4.895, 4.773], [6.339, 3.596, 4.052], [3.702, 2.71, 7.561], [1.466, 2.65, 5.491], [6.182, 7.566, 4.946], [8.135, 1.046, 7.564], [2.095, 1.954, 4.063], [8.069, 3.352, 3.813], [3.939, 6.686, 7.077], [6.987, 0.244, 6.625], [6.586, 9.056, 3.969], [6.668, 1.153, 5.294], [8.664, 6.767, 6.214], [7.525, 1.427, 1.74], [7.023, 2.909, 0.903], [2.815, 7.955, 6.591], [4.881, 8.539, 4.502], [8.874, 0.493, 2.24], [8.809, 2.148, 2.712], [7.11, 7.648, 6.379], [5.115, 8.47, 8.94], [2.022, 3.22, 0.437], [0.125, 3.71, 5.331], [7.652, 1.587, 0.023], [3.996, 5.401, 0.393], [2.916, 1.574, 5.66], [8.642, 6.157, 4.477], [4.51, 8.158, 6.208], [2.438, 9.006, 8.066], [4.035, 0.578, 8.409], [3.922, 6.869, 1.359], [5.281, 0.046, 7.389], [8.077, 5.632, 1.112], [0.307, 2.321, 4.34], [1.668, 4.7, 1.358], [0.883, 8.929, 1.354], [9.006, 5.841, 7.561], [8.733, 6.64, 9.054], [0.562, 3.357, 1.238], [3.41, 8.324, 0.194], [3.396, 5.416, 2.036], [1.697, 4.269, 6.043], [8.58, 8.624, 6.621], [3.069, 8.169, 3.641], [3.468, 4.059, 6.23], [8.258, 3.949, 0.433], [2.248, 3.557, 7.901], [1.27, 6.241, 8.6], [0.097, 4.781, 2.004], [6.525, 1.292, 7.902], [1.147, 4.824, 7.608], [2.398, 0.619, 0.864], [7.201, 6.199, 5.41], [4.22, 6.916, 8.77], [2.09, 0.303, 4.259], [5.347, 0.972, 4.262], [1.029, 5.24, 4.713], [7.723, 5.279, 8.632], [2.475, 4.823, 9.0], [7.138, 2.892, 5.408], [8.625, 4.157, 7.76], [2.563, 7.26, 8.146], [8.973, 4.74, 3.678], [7.242, 9.032, 2.307], [3.506, 0.35, 6.752], [2.555, 6.864, 2.599], [5.436, 2.434, 5.178], [8.27, 8.712, 3.631], [1.068, 0.411, 8.911], [0.53, 2.97, 8.689], [5.412, 7.537, 7.58]], "C": [[8.202, 3.396, 6.442], [4.387, 5.256, 6.599], [6.759, 5.992, 1.84], [4.112, 2.678, 6.044], [4.153, 2.049, 8.914], [0.014, 1.478, 8.543], [1.061, 7.385, 2.181], [3.072, 2.097, 0.839]], "H": [[6.215, 6.441, 4.381], [6.886, 6.521, 2.769], [4.959, 5.356, 5.673], [7.715, 1.745, 4.925], [2.432, 4.567, 2.38], [5.14, 0.771, 1.753], [3.327, 4.193, 4.117], [8.581, 2.372, 6.683], [3.305, 6.043, 4.917], [6.115, 2.485, 7.608], [8.235, 7.719, 9.017], [4.355, 7.834, 3.574], [5.972, 4.709, 3.974], [5.945, 8.633, 0.555], [4.846, 7.259, 1.974], [4.17, 4.999, 2.823], [2.611, 2.539, 3.2], [0.741, 2.383, 1.992], [6.195, 6.607, 1.162], [4.367, 2.938, 2.859], [6.723, 5.274, 5.94], [5.81, 3.212, 0.69], [0.226, 0.224, 5.946], [6.583, 7.014, 7.485], [4.989, 4.747, 0.328], [5.138, 4.885, 7.309], [0.181, 8.364, 7.47], [6.16, 5.106, 2.019], [0.507, 8.501, 0.152], [7.055, 8.134, 1.605], [3.526, 2.301, 1.796], [1.648, 1.769, 6.394], [6.577, 5.384, 8.364]]}}, "run_times": ["melt and quenches on learned NEPs in LAMMPS, and an anneal on PET-MAD-S 1.6, 6 runs (121 to 126 atoms): 6,567 to 9,365 s each on 4 vCPUs (AMD EPYC).", "r²SCAN+rVV10 relaxation in VASP, 6 runs (121 to 126 atoms): 470 to 808 s each on 16 vCPUs (AMD EPYC, Intel Xeon).", "r²SCAN response to a field in VASP, 4 runs (121 to 124 atoms): 704 to 1,126 s each on 16 vCPUs (AMD EPYC, Intel Xeon).", "r²SCAN+rVV10 force constants in VASP, 4 runs (121 to 124 atoms): 552 to 822 s each on 16 vCPUs (AMD EPYC).", "r²SCAN+rVV10 elastic constants in VASP, 6 runs (121 to 126 atoms): 513 to 1,199 s each on 16 vCPUs (AMD EPYC, Intel Xeon).", "HSE06 levels in VASP, 4 runs (121 to 124 atoms): 38 to 62 s each on 16 vCPUs (AMD EPYC, Intel Xeon).", "r²SCAN optical spectrum in VASP, 4 runs (121 to 124 atoms): 198 to 285 s each on 16 vCPUs (AMD EPYC, Intel Xeon)."]}